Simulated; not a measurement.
{"formula": "SrPd2Ag3", "space_group": "P6/mmm", "property": "plasma frequency and Fermi velocity", "method": {"name": "r²SCAN", "program": "The DFT code and BoltzTraP2 26.3.1", "known_error": "In our tests on 28 metals, its plasma frequencies missed the measured ones by 13% in the median and were mostly too high, most of all in the magnets Fe and FeSn, at 1.7 and 2.6 times the measured."}, "notes": ["BoltzTraP2 interpolated the bands from 152 irreducible k-points. The sums over the Fermi surface are at 300 K, without spin–orbit coupling. The plasma frequency is Drude's, unscreened. All electrons are taken to have one mean free path λ, which isn't calculated. Correlations that make electrons heavier are left out."], "structure": {"cell": {"a": 5.553, "c": 4.535}, "sites": [["Sr", "1a", 0, 0, 0], ["Pd", "2c", "1/3", "2/3", 0], ["Ag", "3g", 0.5, 0, 0.5]], "relaxed_in": "r²SCAN", "starting_structure": "a calculated one from the Materials Project"}, "values": {"plasma_frequency_eV": 5.39, "rms_fermi_velocity_1e5_m_per_s": 8.86, "resistivity_times_mean_free_path_1e-16_ohm_m2": 15.8, "lowest_plasma_frequency_eV": 5.31, "highest_plasma_frequency_eV": 5.54, "resistivity_times_mean_free_path_along_best_axis_1e-16_ohm_m2": 14.6, "resistivity_times_mean_free_path_along_worst_axis_1e-16_ohm_m2": 16.4}, "ground_state": {"method": "r²SCAN", "program": "dft", "energy_above_hull_meV_per_atom": 8, "magnetic_order": "none"}, "notes_on_the_results": {"notes": ["The plasma frequency is 5.31 eV in the ab plane and 5.54 along c, with a root mean square of 5.39. On their own k-mesh, these sums have 0.29 states per eV and atom at the Fermi level.", "The resistivity times λ is 16.4 × 10⁻¹⁶ Ω m² in the ab plane and 14.6 along c, with a harmonic mean of 15.8.", "The remaining notes are on the crystal's structure and ground state.", "The crystal lies 8 meV per atom above another structure of this formula, one from our own calculations in space group Amm2."]}, "run_times": {"this_property": ["r²SCAN single point with band energies, 2 runs (6 atoms, 441 k-points): 10 s (bands at 72 k-points) and 12 s (bands at 152 k-points) on 4 vCPUs (AMD EPYC).", "r²SCAN single point with band energies (6 atoms, 441 k-points, bands at 320 k-points): 10 s on 16 vCPUs (AMD EPYC).", "BoltzTraP2, band interpolation and Boltzmann transport, 2 runs (6 atoms, 4 bands): 9 s (72 irreducible k-points) and 10 s (152 irreducible k-points) on 4 vCPUs (AMD EPYC).", "Together these used 5.4 vCPU-minutes."]}}